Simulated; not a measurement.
{"fragment": "SiI2CH3", "formula": "SiCH3I2", "face": "ScSi(010)", "about": "Part of a network of reactions for the thermal atomic layer deposition of ScSi on itself. The slab was cut from the crystal at rev-vdW-DF2's lattice (a = 3.975, b = 9.870, c = 3.658 Å), and is 7.6 Å thick, with its lowest 50% of atoms held and Sc and Si outermost. In rev-vdW-DF2 it had the lowest surface energy of 26 endings of 9 low-index faces that aren't polar, each in its smallest cell, at chemical potentials midway between those of the film's equilibria with its two neighbouring solids. In rev-vdW-DF2's tests of this slab with Cl, CO and an adatom, a finer k-mesh than the energies' moved an energy of adsorption by up to 0.01 eV (0.6%), a wider cell (where the site was the same) by 0.007 eV (0.3%), and more held layers by 0.02 eV (1.1%), where the percentages are of those energies' mean size. Its low work function can bring the program's warning of density in the vacuum, but 7.5 Å more vacuum moved the energies of HN(CH₃)₂, CH₃ and Br by at most 0.001 eV (0.1% of their binding).", "method": "Plane-wave PAW DFT. rev-vdW-DF2 made the structures and vibrations, from starts that learned potentials proposed, and r²SCAN+rVV10, optB88-vdW and RPBE are single points on those structures. optB88-vdW is close kin to rev-vdW-DF2, so their agreement shows little, and RPBE has no dispersion, so it binds large fragments too weakly. A star marks what is adsorbed. Each fragment is alone in its cell on a clean face, where a film that grows is crowded and rough. Energies are electronic, with no zero-point energy unless they say so. The slab is Sc32Si32, with its lowest 32 atoms held, in a cell of 1.16 nm² by 25 Å, with a dipole correction. Its k-mesh is 2×2 shifted for structures and 3×3 for energies, which are extrapolated from a Gaussian smearing of 0.2 eV. Each energy had a search for lower electronic states. rev-vdW-DF2's also tested for a magnet, and the other methods have spin only where it found one. Free molecules and solids were relaxed in rev-vdW-DF2 too, in cells and meshes of their own, and each method has one cutoff for them and the slab. Atoms count as bonded within 1.22 times the sum of their covalent radii plus 0.1 Å, and hollows of different stacking aren't told apart. Wavenumbers are with the slab held still, so by the reduced mass the stretch of a bond to one of its atoms is too low, by up to about half where that atom is much the lighter.", "search": "The learned potential PET-MAD relaxed 112 starts, which were made by docking it at random sites. It then tried 64 changes to the lowest. Another learned potential relaxed 144 more starts. DFT relaxed 4 of the proposed structures.", "known_errors": ["Against 9 binding energies of H, O and small molecules on Ru, Rh and Ir, derived from measurements, the mean absolute error was 0.33 eV (29% of the mean size) in rev-vdW-DF2, 0.49 (43%) in r²SCAN+rVV10, 0.33 (29%) in optB88-vdW and 0.29 (25%) in RPBE. In rev-vdW-DF2, all of them were too strong. RPBE's error is mostly that of NH₃ and two alkanes, which it binds too weakly or not at all. In rev-vdW-DF2, 7 differences between them of over 0.2 eV (0.61 on average) were 25% off, and 100% had the right sign. So rev-vdW-DF2 missed our pass mark (0.2 eV and 25%, with differences under 50% off and 85% right in sign). Trends between faces are barely tested. No measured case had a halogen, a precursor or a large ligand, or was on Mo or a compound.", "A random 75 early fragments were searched again, about three times as hard and from another seed. In rev-vdW-DF2 that found a state over 0.1 eV lower (3% of a mean formation energy) in 6 of them, by at most 0.8 eV. The larger ones among them had had about 50 to 65 starts on PET-MAD, where later ones have 112."], "first_starts_that_became_something_else_on_PET-MAD": {"SiCH3* + 2 I*": 87, "SiICH3* + I*": 2}, "formation_energy_eV": {"reaction": "CH4(g) + SiH4(g) + 2 HI(g) → SiI2CH3* + 3.5 H2(g)", "rev-vdW-DF2": -3.69, "r²SCAN+rVV10": -3.72, "optB88-vdW": -3.85, "RPBE": -2.4, "range": "1.45 eV, 42% of their mean size (0.16 eV without RPBE)", "signs": "agree"}, "in_rev-vdW-DF2": {"bonded": "Si to 1 Sc; I to 1 Sc; I to 2 Sc", "bonds_to_the_slab_Å": {"Si5–Sc(s)": [2.73], "I6–Sc(s)": [2.96], "I7–Sc(s)": [3.0, 3.17]}, "own_bonds_Å": {"C1–H2": 1.1, "C1–H3": 1.1, "C1–H4": 1.1, "C1–Si5": 1.91, "Si5–I6": 2.71, "Si5–I7": 2.87}, "bader_charge_e": -0.99, "bader_charges_e": {"C1": -0.71, "H2": 0.01, "H3": 0.01, "H4": 0.02, "Si5": 0.8, "I6": -0.55, "I7": -0.58}, "work_function_eV": {"clean": 2.93, "with_it": 3.47}, "d_band_centre_of_the_bonded_atoms_when_clean_eV": 1.38, "largest_move_of_a_slab_atom_Å": 0.12, "wavenumbers_cm-1": "26 28 35 65 80 87 106 119 147 172 184 213 627 715 728 1208 1389 1394 2926 2997 3031", "structure_Å": "C1 0.00 0.00 4.24; H2 0.93 -0.50 4.54; H3 0.19 1.09 4.23; H4 -0.78 -0.22 4.98; Si5 -0.40 -0.55 2.46; I6 -1.38 -3.01 3.03; I7 -3.01 0.66 2.62; Sc(s) 0.91 -0.69 0.06; Sc(s) -1.53 -3.39 0.10; Sc(s) -2.02 1.93 0.08; Sc(s) -4.42 -0.66 0.10"}, "doubts": ["Some of these results are doubtful; see the notes after them."], "notes_on_the_results": {"doubts": ["In DFT 3 of its 4 starts didn't stay whole, and the lowest of those became SiCH3* + 2 I*, so this minimum may be a high and short-lived one, whose energy is no guide to how strongly the face binds it."]}, "run_times": ["a search for a fragment's poses with the learned potential PET-MAD (71 atoms): 426 s on 16 vCPUs (AMD EPYC).", "relaxations with a learned potential, and not DFT (71 atoms): 28 s on one shared H100.", "rev-vdW-DF2 relaxation of a slab, 5 runs (64 to 71 atoms): 66 to 704 s each on 16 vCPUs (AMD EPYC, Intel Xeon).", "rev-vdW-DF2 single point on a slab, with a search for lower electronic states, 3 runs (64 to 71 atoms): 26 to 282 s each on 16 vCPUs (AMD EPYC, Intel Xeon).", "r²SCAN+rVV10 single point on a slab, with a search for lower electronic states, 2 runs (64 to 71 atoms): 99 to 318 s each on 16 vCPUs (AMD EPYC, Intel Xeon).", "optB88-vdW single point on a slab, with a search for lower electronic states, 2 runs (64 to 71 atoms): 34 to 61 s each on 16 vCPUs (AMD EPYC, Intel Xeon).", "RPBE single point on a slab, with a search for lower electronic states, 2 runs (64 to 71 atoms): 48 to 73 s each on 16 vCPUs (Intel Xeon).", "rev-vdW-DF2 force constants of an adsorbate by finite differences in the DFT code, 2 runs (71 atoms): 237 to 325 s each on 16 vCPUs (AMD EPYC)."]}